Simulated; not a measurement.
{"formula": "NaCa2PaSe4", "space_group": "P2/m", "property": "magnetic ground state among collinear orders", "method": {"name": "r²SCAN+rVV10", "program": "dft", "known_error": "On compounds of Ce, Yb and the actinides in our tests, it told rightly whether a magnet has a net moment or is an antiferromagnet in 29 of 41, and gave moments to 30 of 43 that have no magnetic order. Its competing phases and elements may have used any of our builds. Put on one zero, their energies agreed within 0.13 meV per atom in nine of ten, but about one magnetic run in fifty ended in another state."}, "notes": ["The moments are spins alone, and a site's is that within a sphere whose radius is about 0.4 of its atom's shortest bond.", "The values with spin–orbit coupling rest on a further run, with no atom moved and the spins started along c. All the others leave it out.", "Few compounds of Pa have been made, so a missing competing phase is likelier than usual.", "A partly filled 5f shell has several states in r²SCAN, and a calculation can end in one that is up to 0.1 eV per atom above the lowest, with another gap and another ranking of the magnetic orders.", "The moments on protactinium are the spins alone, without the orbital moment, which opposes the spin and is usually as large or larger. The real moments on protactinium, and their order, may be quite different, or they may vanish.", "r²SCAN puts the filled 5f levels of protactinium too high and the empty ones too low, which can close a gap.", "r²SCAN+rVV10 can give a metal moments that are too large, or that the real one lacks, and can choose the wrong order."], "caution": "Some of these results are doubtful; see the notes after them.", "structure": {"cell": {"a": 7.244, "b": 4.124, "c": 7.249, "beta": 108.57}, "sites": [["Na", "1a", 0, 0, 0], ["Ca", "1e", 0.5, 0.5, 0], ["Ca", "1g", 0.5, 0, 0.5], ["Pa", "1f", 0, 0.5, 0.5], ["Se", "2m", 0.2508, 0, 0.7495], ["Se", "2n", 0.2514, 0.5, 0.2576]], "relaxed_in": "r²SCAN+rVV10", "starting_structure": "a calculated one from the Alexandria database"}, "values": {"magnetic_order": "antiferromagnetic", "kind_of_order_is_decided_in_this_method": true, "net_moment_μB_per_formula_unit": 0.0, "site_moments_μB": {"Pa": [1.4, -1.4]}, "with_spin_orbit": {"sizes_of_spin_moments_μB": {"Pa": 1.3}}, "without_it_on_the_same_k_points": {"sizes_of_spin_moments_μB": {"Pa": 1.4}}, "list_of_orders": [{"order": "the ground state's order (spins opposed in none of the Pa–Pa pairs at 4.12 Å and half at 7.25 Å)", "energy_meV_per_magnetic_atom": -12.7}, {"order": "parallel spins", "energy_meV_per_magnetic_atom": 0}, {"order": "spins opposed in none of the Pa–Pa pairs at 4.12 Å and all at 7.25 Å", "energy_meV_per_magnetic_atom": 6.3}, {"order": "spins opposed in all of the Pa–Pa pairs at 4.12 Å and half at 7.25 Å", "energy_meV_per_magnetic_atom": 106}]}, "ground_state": {"method": "r²SCAN+rVV10", "program": "dft", "energy_above_hull_meV_per_atom": 45}, "notes_on_the_results": {"notes": ["By their coarse meshes of k-points, the list's energies can be several meV off.", "Spins are parallel out to 4.12 Å, and opposed in half of the Pa–Pa pairs at 7.25 Å and in none at 8.25 Å. The spins form alternating (001) layers, 6.9 Å apart.", "This is the lowest state found from nine collinear starts. The list's distances and energies, per Pa, are from rougher runs with fewer k-points, on the structure relaxed from parallel spins. With the full k-points, and relaxed only where that promised a gain, this state lies 14.0 meV per Pa below parallel spins. Relaxing this order promised next to no gain, so its structure is the one to which the parallel start relaxed. The list leaves out further states, from +109 up.", "The ground state's bands, in r²SCAN+rVV10, touch or overlap only slightly, and that functional can close a real gap."]}}